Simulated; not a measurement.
{"formula": "Ca2Si", "space_group": "Pnma", "property": "point defect", "of": {"defect": "Li on Ca's site", "site": ["Ca", "4c", 0.1537, 0.25, 0.5751]}, "method": {"name": "DD-RSH-CAM supercell at one k-point, with the atoms held where r²SCAN left them after a search in PBEsol, and corrected for its size", "program": "VASP 6.6.1, with our DFT code for the band gap and the permittivities, and pydefect 0.10.1 for the correction", "known_error": "Four deep acceptors' levels were 0.4 to 1.2 eV deeper than measured."}, "notes": ["Those differ slightly, which adds to the error of any difference between the runs, and can by itself fail a check.", "Only the nearest neighbours are listed, so longer bonds may be left out.", "A shallow level's depth isn't the hybrid's own, since the model takes its mass and permittivity from the study in r²SCAN."], "caution": "Some of these results are doubtful; see the notes after them.", "values": {"host_band_gap_eV": 0.67, "stable_charges": [0, -1], "transition_levels": [{"charges": "0/-1", "above_valence_band_eV": 0.01, "below_conduction_band_eV": 0.66, "kind": "shallow acceptor"}]}, "structure": {"cell": {"a": 7.619, "b": 4.815, "c": 9.007}, "sites": [["Ca", "4c", 0.0194, 0.25, 0.1776], ["Ca", "4c", 0.1537, 0.25, 0.5751], ["Si", "4c", 0.2534, 0.25, 0.8958]], "relaxed_in": "r²SCAN", "starting_structure": "a calculated one from the Materials Project"}, "ground_state": {"method": "r²SCAN", "program": "our DFT code", "energy_above_hull_meV_per_atom": 0, "magnetic_order": "none"}, "notes_on_the_results": {"notes": ["Charges from +1 to −1 were calculated, in a supercell of 48 atoms whose images lie 11.8 Å apart. There, at one mean-value k-point, away from Γ, VASP relaxed nine defect structures with PBEsol, and then, with r²SCAN, the best at each charge that the defect held. A relaxation stops, often at its first step in the second functional, once it is predicted to gain under 4 meV more in the first or 8 meV in the second, and that gain is counted. One that runs out of steps may have up to 50 meV left. The size correction (after Kumagai and Oba) uses a static permittivity of 23 to 27 by axis, from our DFT code's perturbation theory with r²SCAN. That functional gives this crystal a direct gap of only 0.54 eV, so the permittivity is a rough one, from a coarse k-mesh that avoids the points of high symmetry. Of two sites it is on the one that is lowest at a charge of −1, by 0.26 eV in PBEsol. Its other charges were started only there, and on another site its levels may differ.", "VASP then ran DD-RSH-CAM on two of the defect's structures and on the perfect cell, with the atoms held. Those are the states that were stable in r²SCAN or might become so, and the hybrid hasn't tested any other charge. The valence-band top is the perfect cell's highest level, moved by r²SCAN's step from its k-point to the true top, and the gap of 0.7 eV is DD-RSH-CAM's by our DFT code. DD-RSH-CAM's share of exact exchange falls from 100% at short range to 8% at long range, which is the inverse of the crystal's electronic permittivity, and is half way between at 0.4 Å.", "As the Fermi level rises through the gap, the defect's charge goes from 0 to −1. (0/−1) is shallow: no deeper state of its hole was found, and a hydrogen-like model with a calculated band mass of 0.48 free-electron masses binds it by roughly 0.011 eV. No positive state was found to be stable in the gap.", "Counting from the valence-band top, the study from r²SCAN's energies, in HSE06's gap of 0.7 eV, has (0/−1) shallow, about 0.011 eV from the valence-band top by a hydrogen-like model.", "At a charge of −1, it has 4 Si at 2.93 to 3.05 Å and 8 Ca at 3.37 to 3.52 Å, where Ca had 4 Si at 2.98 to 3.06 Å and 7 Ca at 3.54 to 3.62 Å.", "In DD-RSH-CAM some of the charge is in a band at a charge of 0, so that state is left out.", "These further numbers aren't settled. A state at a charge of 0 isn't counted, since some of the charge is in a band. If it is counted, then by DD-RSH-CAM's own states, at 0 and −1, (0/−1) lies 0.16 eV above the valence-band top. The energy of so spread a hole depends on the cell. At its one k-point, the perfect crystal's highest filled level lies 0.12 eV below the valence-band top, and the hole gains up to 0.14 eV by exchange with itself.", "The remaining notes are on the crystal's structure and ground state.", "At its size, the gap in r²SCAN is typically 20 to 40% too narrow, by our tests, and can be under half the real one."]}, "run_times": {"this_property": ["Our DFT code, r²SCAN DFPT permittivity and Born charges with their ground state (12 atoms, 120 k-points, further k-points of its own for the field's response): 69 s on 16 vCPUs (AMD EPYC).", "Our DFT code, RPA@r²SCAN dielectric matrix at one q-point with its ground state (12 atoms, 2 k-points, 1,378 empty bands, 150 eV screening cutoff): 30 s on 16 vCPUs (AMD EPYC).", "Our DFT code, DD-RSH-CAM single point (12 atoms, 54 k-points): 99 s on 16 vCPUs (AMD EPYC).", "Our DFT code, DD-RSH-CAM's screened stand-in single point with band energies (12 atoms, 54 k-points, bands at 2 k-points): 1.9 min on 16 vCPUs (AMD EPYC).", "Our DFT code, r²SCAN single point (12 atoms, 45 k-points): 7 s on 4 vCPUs (AMD EPYC).", "Our DFT code, HSE06 single point with band energies (12 atoms, 54 k-points, bands at 2 k-points): 88 s on 16 vCPUs (AMD EPYC).", "Our DFT code, r²SCAN single point with band energies (12 atoms, 72 k-points, bands at 4 k-points): 14 s on 4 vCPUs (AMD EPYC).", "Our DFT code, r²SCAN DFPT permittivity and Born charges with their ground state (12 atoms, 45 k-points): 2.3 min on 16 vCPUs (AMD EPYC).", "Our DFT code, r²SCAN DFPT Γ-point phonons with their ground state (12 atoms, 45 k-points): 6.8 min on 16 vCPUs (AMD EPYC).", "pydefect, finite-size charge corrections, 9 runs: 2 to 3 s each on 4 vCPUs, summing to 21 s.", "Its runs, timed or not, include those on the perfect crystal, and the semilocal search for the defect's structures."]}}